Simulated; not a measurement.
{"formula": "SbSeS5", "space_group": "P1", "property": "relaxed structure and formation energy", "method": {"name": "r²SCAN+rVV10", "program": "dft", "known_error": "On layered crystals in our tests, it missed measured formation enthalpies by 0.08 eV per atom and volumes by 1.9% on average. Its competing phases and elements may have used one too. Put on one zero, their energies agreed within 0.13 meV per atom in nine of ten, but about one magnetic run in fifty ended in another state."}, "notes": ["DFT took every step of the relaxation. No distortion of lower symmetry was looked for, except any that an order of spins or orbitals brings, so the crystal may be unstable against one.", "The values with spin–orbit coupling rest on a further run, with no atom moved. All the others leave it out.", "The hull is built from a list of measured and predicted phases of these elements, in the same method. Most of those were relaxed by a learned potential and then loosely by DFT, which in a few left the potential's cell as it was.", "A label such as Sb1 counts that element's sites, in the structure's order.", "The formation energy is relative to rhombohedral Sb, trigonal Se and orthorhombic S₈.", "Our list of phases has no other structure of this formula, so none was compared.", "The gap in r²SCAN+rVV10 is typically 20 to 30% too narrow, by our tests."], "caution": "Some of these results are doubtful; see the notes after them.", "structure": {"cell": {"a": 6.346, "b": 7.174, "c": 9.685, "alpha": 68.86, "beta": 75.93, "gamma": 78.93}, "sites": [["Sb", "1a", 0, 0, 0], ["Sb", "1a", 0.3281, 1.0603, 0.282], ["Se", "1a", 0.1411, 0.1868, 0.5939], ["Se", "1a", 0.8353, 0.6874, 0.5492], ["S", "1a", -0.0565, -0.0406, 0.7675], ["S", "1a", 0.3806, 0.0939, -0.1107], ["S", "1a", 0.5125, 0.9137, 0.0753], ["S", "1a", 0.3535, 0.7039, 0.4556], ["S", "1a", 0.5756, 0.4494, 0.2105], ["S", "1a", 0.4749, 0.6906, 0.6359], ["S", "1a", 0.5967, 0.447, -0.0062], ["S", "1a", 0.6552, 1.1477, 0.3288], ["S", "1a", 0.9225, 0.3727, -0.0781], ["S", "1a", 0.9187, 0.4301, 0.4647]], "relaxed_in": "r²SCAN+rVV10", "before_relaxation": {"source": "a calculated one from the Alexandria database", "space_group": "P1", "cell": {"a": 8.023, "b": 8.68, "c": 8.815, "alpha": 77.31, "beta": 81.43, "gamma": 80.29}, "sites": [["Sb", "1a", 0, 0, 0], ["Sb", "1a", 0.3819, 0.8806, 0.3815], ["Se", "1a", 0.1612, 0.2226, 0.6146], ["Se", "1a", 0.8612, 0.5959, 0.577], ["S", "1a", 0.0213, 0.0145, 0.7123], ["S", "1a", 0.2931, 0.058, 0.0023], ["S", "1a", 0.4103, 0.8374, 0.1083], ["S", "1a", 0.4673, 0.5851, 0.4644], ["S", "1a", 0.5901, 0.2054, 0.3164], ["S", "1a", 0.5933, 0.5507, 0.6575], ["S", "1a", 0.6284, 0.2566, 0.0758], ["S", "1a", 0.6644, 0.9623, 0.3896], ["S", "1a", 0.8824, 0.2818, 0.0102], ["S", "1a", 0.9942, 0.3984, 0.4615]]}}, "values": {"formation_energy_eV_per_atom": -0.008, "energy_above_hull_meV_per_atom": 106, "cohesive_energy_eV_per_atom": 2.99, "band_gap_eV": 1.78, "gap_is_direct": false, "least_direct_gap_eV": 1.82, "density_g_per_cm3": 3.03, "volume_Å3_per_atom": 28.3, "magnetic_order": "none", "formation_energy_with_spin_orbit_eV_per_atom": -0.005, "band_gap_with_spin_orbit_eV": 1.76, "least_direct_gap_with_spin_orbit_eV": 1.78, "dimensions_of_bonding": 2, "is_polar": true, "nearest_neighbours_Å": {"S–S": 2.04, "Se–S": 2.2, "Sb–S": 2.46}, "neighbours": {"Sb1": "4 S (2 at 2.49, 1 at 2.51 and 1 at 3.13 Å) [SbS₃ trigonal pyramid; 1 more S at 3.40 Å]", "Sb2": "3 S (1 at 2.46, 1 at 2.50 and 1 at 2.53 Å) and 1 Se at 3.34 Å [SbS₃ trigonal pyramid; 1 more S at 3.24 Å]", "Se1": "2 S at 2.20 and 2.22 Å (109° apart) and 1 Sb at 3.34 Å", "Se2": "2 S at 2.20 and 2.24 Å (103° apart)", "S1": "1 Se at 2.20 Å and 1 Sb at 2.49 Å (Se–S–Sb 100°)", "S2, S4, S8 and S9": "1 S at 2.04 to 2.08 Å and 1 Sb at 2.46 to 2.51 Å (S–S–Sb 91 to 109°)", "S3": "1 S at 2.06 Å and 2 Sb at 2.53 and 3.13 Å", "S5 and S7": "2 S at 2.05 to 2.08 Å (103 to 104° apart)", "S6": "1 S at 2.04 Å and 1 Se at 2.24 Å (S–S–Se 104°)", "S10": "2 Se at 2.20 and 2.22 Å (112° apart)"}, "shortest_distances_of_other_pairs_Å": {"Sb–Sb": 3.99}, "lowest_mixture_of_other_formulas": [{"formula": "S", "share_of_atoms": 0.5}, {"formula": "Sb2S3", "space_group": "Pnma", "share_of_atoms": 0.357, "formation_energy_eV_per_atom": -0.319, "structure_is_from": "the Materials Project"}, {"formula": "Se", "share_of_atoms": 0.143}], "energy_above_that_mixture_meV_per_atom": 106}, "notes_on_the_results": {"notes": ["The crystal's relaxation moved far from the starting structure.", "Through its 4 S, Sb1 shares a corner with 1 Sb (Sb–S–Sb 105°). Through its 3 S, Sb2 shares a corner with 1 Sb (Sb–S–Sb 105°). That count leaves out Se.", "The strongest bonds, judged by their lengths, form layers, and the shortest contact between those is S–S at 3.09 Å.", "Started from a learned potential's guess instead, DFT relaxes the crystal into another form, which isn't clearly lower.", "No moments survive from a start with parallel spins.", "The band gap is indirect, from a point near k = (0.5, 0.28, 0.21) to the zone-boundary point k = (0.5, 0.5, 0.5). At their nearest, the two edges' k-points lie 0.24 Å⁻¹ apart. The least direct gap lies at a point near k = (0.45, −0.11, 0.39). Here k is in the reciprocal axes of the conventional cell."]}, "run_times": {"relaxation_and_ground_state": ["The learned potential PET-MAD, first guess at the structure, which DFT may not use (14 atoms): 24 s on 4 vCPUs (AMD EPYC).", "r²SCAN+rVV10 single point, 3 runs (14 atoms): from 7 s (18 k-points) to 39 s (3×3×3 k-mesh, spin-polarised) on 4 vCPUs, summing to 73 s.", "r²SCAN+rVV10 relaxation, 5 runs (14 atoms): from 21 s (3×3×3 k-mesh, 2 steps) to 2.3 min (3×3×3 k-mesh, 17 steps) on 4 vCPUs, summing to 5.1 min.", "r²SCAN+rVV10 relaxation, 2 runs (14 atoms, 2 steps): 20 s (96 k-points) and 23 s (120 k-points) on 16 vCPUs.", "r²SCAN+rVV10 single point with band energies (14 atoms, 24 k-points, bands at 118 k-points): 3 s on one H100 GPU.", "r²SCAN+rVV10 single point with band energies (14 atoms, 24 k-points, bands at 76 k-points): 81 s on 4 vCPUs (Intel Xeon Platinum 8375C).", "r²SCAN+rVV10 single point with band energies (14 atoms, 24 k-points, bands at 45 k-points): 11 s on 16 vCPUs (Intel Xeon).", "r²SCAN+rVV10+SOC single point with band energies (14 atoms, 18 k-points, bands at 15 k-points): 48 s on 4 vCPUs (AMD EPYC 9R45).", "Together these used 50 vCPU-minutes and 3 s of an H100."]}}